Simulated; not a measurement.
{"guest": "Ru", "face": "Ir(111)", "about": "Ru in place of Ir, from the face inwards. That bears on whether it gathers at the face of a growing film of Ir, or is buried in it. The face was cut from the crystal with a = 3.86 Å.", "method": "Plane-wave PAW DFT in VASP 6.6.1, with its usual datasets at 450 eV. rev-vdW-DF2 made the structures, from the proposals of the learned potential PET-MAD. RPBE, BEEF-vdW and r²SCAN+rVV10 are single points on those, with all lengths scaled to each one's own lattice. The face is an ideal one, in a small cell with no other defect, and energies are electronic unless they say otherwise. The slab is Ir54, 11.1 Å thick with its lowest 18 atoms held, in a cell of 0.58 nm² by 24.6 Å. Its k-mesh is 3×3 for structures and 4×4 shifted for energies, which are extrapolated from a Gaussian smearing of 0.2 eV, and have a dipole correction. The slab's runs have no spin, and each state was tested for a magnet from one start in rev-vdW-DF2. Against rev-vdW-DF2's, lengths are +0.7% in RPBE, +0.6% in BEEF-vdW, -0.4% in r²SCAN+rVV10. The guest is counted from solid Ru, and the atom that it replaces from solid Ir.", "search": "One Ir atom was replaced in each of 3 of its planes. At each site, PET-MAD relaxed 32 starts up to 1.5 Å off the site, and DFT the lowest one or two that stayed within 2.4 Å of it and left the other atoms on theirs. Any structure in which whole planes of the film had slid was set aside, even if lower, since these values are for the unfaulted film. The guest may be lower between the atoms, on top of the face, or where a neighbour has filled the site, none of which is sought here, and nor is any barrier.", "known_errors": ["Our check against measurements, mostly quoted ones, had only lone atoms in pure metals, with no halogen and only two on a lattice site. It added the interstitials' zero-point energies. For the deepest H's energy against the enthalpy of solution in the bulk, in 14 cases (H), rev-vdW-DF2 was off by a mean 0.11 eV (24% of their mean size), and by 21% in the changes between them, which met our mark. The first figure is 42% in RPBE, 52% in BEEF-vdW and 23% in r²SCAN+rVV10. For the face's state against the deepest, beside the enthalpy of segregation, in 15 cases (C, S, Si and H), rev-vdW-DF2 was off by a mean 0.29 eV (23% of their mean size), and by 56% in the changes between them, which missed our mark. The first figure is 25% in RPBE, 25% in BEEF-vdW and 30% in r²SCAN+rVV10. Those on a lattice site were off by 0.70 eV (50%) and 0.75 eV (79%), against measurements that we had marked beforehand as weak.", "In random samples, the differences between a case's states and tops moved by a mean 0.01 eV (1% of their mean size) and at most 0.10 eV, in 174 cases, with two more k-points each way in rev-vdW-DF2. Lone atoms' formation energies then moved by a mean 0.01 eV (1% of their mean size) and at most 0.14 eV, in 171 cases. The Bader charges' grid wasn't tested.", "Our DFT code, a second code with its own datasets, differed on the energies between states and tops by a mean 0.02 eV (1% of their mean size) and at most 0.14 eV, in 122 cases, and in r²SCAN+rVV10 by a mean 0.02 eV (1% of their mean size) and at most 0.15 eV, in 122 cases. It didn't repeat the formation energies.", "On lattice sites, a larger slab moved those differences in rev-vdW-DF2 by a mean 0.11 eV (13% of their mean size) and at most 0.53 eV, in 18 cases, and the formation energies by a mean 0.09 eV (5% of their mean size) and at most 0.59 eV, in 20 cases.", "Between the atoms, a larger slab moved those differences in rev-vdW-DF2 by a mean 0.08 eV (4% of their mean size) and at most 0.37 eV, in 9 cases, and the formation energies by a mean 0.05 eV (4% of their mean size) and at most 0.20 eV, in 9 cases.", "With three times the starts, on the same potential, 1 of 119 states and 1 of 15 tops were new or over 0.05 eV lower."], "sites": [{"site_under_the_outermost_atoms_Å": 0.0, "the_guest_lies": "in the site", "formation_energy_eV": {"rev-vdW-DF2": 0.09, "RPBE": 0.1, "BEEF-vdW": 0.09, "r²SCAN+rVV10": 0.09, "range": "0.01 eV, of values near zero", "signs": "agree"}, "energy_over_that_at_4.4_Å_eV": {"rev-vdW-DF2": 0.26, "RPBE": 0.27, "BEEF-vdW": 0.26, "r²SCAN+rVV10": 0.28, "range": "0.02 eV, 7% of their mean size", "signs": "agree"}, "in_rev-vdW-DF2": {"move_off_the_site_Å": 0.03, "height_over_the_clean_face's_outermost_atoms_Å": -0.03, "nearest_neighbours_Å": {"Ir": [2.65, 2.65, 2.65, 2.72, 2.72, 2.72, 2.72, 2.72, 2.72]}, "bader_charge_e": 0.28, "largest_move_of_a_film_atom_Å": 0.02, "it_and_its_neighbours_Å": "Ru 0.00 0.00 -0.03; Ir 0.00 -1.57 -2.16; Ir 1.36 0.79 -2.16; Ir -1.36 0.79 -2.16; Ir -1.36 -2.36 0.00; Ir 2.72 0.00 0.00; Ir 1.36 -2.36 0.00; Ir 1.36 2.36 0.00; Ir -1.36 2.36 0.00; Ir -2.72 0.00 0.00"}}, {"site_under_the_outermost_atoms_Å": 2.2, "the_guest_lies": "in the site", "formation_energy_eV": {"rev-vdW-DF2": -0.29, "RPBE": -0.29, "BEEF-vdW": -0.28, "r²SCAN+rVV10": -0.32, "range": "0.04 eV, 14% of their mean size", "signs": "agree"}, "energy_over_that_at_4.4_Å_eV": {"rev-vdW-DF2": -0.12, "RPBE": -0.12, "BEEF-vdW": -0.12, "r²SCAN+rVV10": -0.14, "range": "0.02 eV, 16% of their mean size", "signs": "agree"}, "in_rev-vdW-DF2": {"move_off_the_site_Å": 0.01, "height_over_the_clean_face's_outermost_atoms_Å": -2.17, "nearest_neighbours_Å": {"Ir": [2.66, 2.67, 2.67, 2.71, 2.71, 2.71, 2.71, 2.71, 2.71, 2.72, 2.72, 2.72]}, "bader_charge_e": 0.38, "largest_move_of_a_film_atom_Å": 0.02, "it_and_its_neighbours_Å": "Ru 0.00 0.00 -2.17; Ir 1.35 -0.78 -0.01; Ir 0.00 1.56 -0.01; Ir -1.35 -0.78 -0.01; Ir 1.36 -2.35 -2.18; Ir 2.71 0.00 -2.18; Ir -1.36 2.35 -2.18; Ir 1.36 2.35 -2.18; Ir -2.71 0.00 -2.18; Ir -1.36 -2.35 -2.18; Ir -1.36 0.78 -4.39; Ir 1.36 0.78 -4.39; Ir 0.00 -1.57 -4.39"}}, {"site_under_the_outermost_atoms_Å": 4.4, "the_guest_lies": "in the site", "formation_energy_eV": {"rev-vdW-DF2": -0.17, "RPBE": -0.17, "BEEF-vdW": -0.16, "r²SCAN+rVV10": -0.18, "range": "0.02 eV, 12% of their mean size", "signs": "agree"}, "in_rev-vdW-DF2": {"move_off_the_site_Å": 0.0, "height_over_the_clean_face's_outermost_atoms_Å": -4.4, "nearest_neighbours_Å": {"Ir": [2.71, 2.71, 2.71, 2.71, 2.71, 2.71, 2.71, 2.71, 2.71, 2.72, 2.72, 2.72]}, "bader_charge_e": 0.32, "largest_move_of_a_film_atom_Å": 0.02, "it_and_its_neighbours_Å": "Ru 0.00 0.00 -4.40; Ir 1.36 -0.78 -2.20; Ir 0.00 1.57 -2.19; Ir -1.36 -0.78 -2.19; Ir -2.71 0.00 -4.40; Ir -1.36 -2.35 -4.40; Ir -1.36 2.35 -4.40; Ir 1.36 -2.35 -4.40; Ir 1.36 2.35 -4.40; Ir 2.71 0.00 -4.40; Ir -1.36 0.79 -6.62; Ir 0.00 -1.57 -6.62; Ir 1.36 0.78 -6.62"}}], "run_times": ["rev-vdW-DF2 single points on a crystal at several volumes in VASP, 2 runs (1 to 2 atoms): 359 to 370 s each on 16 vCPUs (AMD EPYC).", "RPBE single points on a crystal at several volumes in VASP, 2 runs (1 to 2 atoms): 35 to 45 s each on 16 vCPUs (AMD EPYC).", "BEEF-vdW single points on a crystal at several volumes in VASP, 2 runs (1 to 2 atoms): 226 to 384 s each on 16 vCPUs (AMD EPYC, Intel Xeon).", "r²SCAN+rVV10 single points on a crystal at several volumes in VASP, 2 runs (1 to 2 atoms): 80 to 132 s each on 16 vCPUs (AMD EPYC).", "a search with the learned potential PET-MAD, 4 runs (54 atoms): 30 to 65 s each on 16 vCPUs (AMD EPYC, Intel Xeon).", "rev-vdW-DF2 relaxation of a slab in VASP, with the learned potential PET-MAD choosing the steps, 5 runs (54 atoms): 873 to 1,068 s each on 16 vCPUs (AMD EPYC).", "rev-vdW-DF2 single point on a slab in VASP, with Bader's charges by critic2, 4 runs (54 atoms): 401 to 1,099 s each on 16 vCPUs (AMD EPYC, Intel Xeon).", "RPBE, BEEF-vdW and r²SCAN+rVV10 single points on a slab in VASP, 4 runs (54 atoms): 1,886 to 2,380 s each on 16 vCPUs (AMD EPYC, Intel Xeon).", "rev-vdW-DF2 test for spin in VASP, 4 runs (54 atoms): 1,408 to 6,816 s each on 16 vCPUs (AMD EPYC, Intel Xeon)."]}